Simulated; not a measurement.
{"material": "amorphous La₂O₃", "defect": "Pt in place of La", "method": "These results are calculated by density functional theory, in the hybrid HSE06 unless a key names another functional. The film is modelled by 6 periodic cells, with no surface, which were chosen from 9 for a low energy and a wide gap. First the learned potential PET-MAD-S 1.6 quenched them from the melt at about 400 K/ps, with springs to keep hot anions from pairing. r²SCAN then aged each by keeping whichever of over 100 local disturbances lowered it, and r²SCAN+rVV10 relaxed it to zero stress. Plain r²SCAN then relaxed its atoms once more. Each site is a random La atom of a cell. The film only relaxes about the defect, and isn't melted or annealed with it, so an impurity that was there during growth may be bonded otherwise. Our plane-wave PAW DFT code relaxed each charge at fixed volume and spin, first in r²SCAN (500 eV) from distorted starts and from the neighbouring charges' structures, and then in HSE06 (450 eV) from the best of those, at Γ. Spin–orbit coupling and zero-point motion are left out. Charged cells have Kumagai and Oba's correction, and vertical levels that of Gake et al., both in our own code, with the film's dielectric constants from perturbation theory in r²SCAN, at Γ in one to three of its cells.", "known_error": "In our tests, mostly on vacancies, H and main-group guests in oxides and nitrides, a site's thermodynamic level in HSE06 moved by 0.05 eV in VASP at the same structures (root mean square), by 0.2 in a cell four times as large, and by 0.2 with 60% more starts, which moved a mean of six sites by 0.1. Most hardly moved, and a few by 1 eV or more. Those starts moved HSE06's vertical levels by 0.4 eV, and formation energies in both HSE06 and r²SCAN by 0.2, apart from two sites in Si₃N₄. Where we compared them, HSE06's gaps of such cells lay from about 1.5 eV under measured ones (SiO₂ and AlN) to about 1 over (Nb₂O₅), so whether a level near an edge is in a real film's gap isn't settled.", "check_against_measurements": "In HSE06, eleven vertical levels in amorphous oxides were 0.9 eV from measured absorption, photoemission and detrapping energies (root mean square), which misses our bar of 0.6, though an absorption also has the attraction that these leave out. The error in a change was 1.2 eV, against 2.1 for predicting none. HSE06's thermodynamic levels in two silicate glasses failed against redox potentials in melts: under 80% of pairs were in order, and changes were worse than predicting none. A melt compensates each charge and these cells don't, and the errors follow the defect's charge, by about 1 eV for each unit.", "definitions": "A level is the Fermi level at which two relaxed charges are equal in energy, whatever barrier lies between them. A vertical level keeps the atoms of its first charge, and has no attraction between electron and hole. Each method's edges are its own highest filled and lowest empty levels of the same cell with nothing added. They can be tail states, and they and the film's own traps can lie on the miscoordinated atoms that a fast quench leaves. U is the level at which a charge gains an electron less that at which it loses one. It is given only at sites where every carrier is on or beside the defect, and the spin on the Pt changes in both steps with no bond between anions made or broken, so its mean needn't be the difference of the mean levels. A carrier counts as spread if under about half of it lies in a sphere of 15 atoms' volume. So small a cell can't hold a shallow, hydrogen-like state. A state with no unpaired electron is spin-restricted. Each method has its own state of each charge, which is the lowest that it found, except that one with a spread carrier has to be 0.7 eV lower to count, and one with a carrier trapped elsewhere 0.5 eV. Charges that weren't tried can be lower, as the film itself can trap further carriers. A bond is any contact within 0.45 Å of the covalent radii's sum that no third atom bridges at over 80°. Formation energies have the Fermi level at the method's own valence edge, and exchange atoms with fcc Pt and double hcp La. They leave out what the glass itself gained, where undoing the defect shows a gain. If the Pt held all the change, its formal valence would be the charge plus 3. An atom's spin or share is that in its Voronoi cell.", "charges_tried": ["+1", "0", "−1", "−2", "−3"], "site": "3 of 6", "place_angstrom": [8.24, 8.17, 2.29], "bonds_of_the_La_that_was_there_in_r2scan": "O at 2.37, O at 2.38, O at 2.42, O at 2.44, O at 2.47, O at 2.58 Å", "the_host_cells_atoms_by_number_of_bonds_in_r2scan": {"La": {"5": 4, "6": 26, "7": 11, "8": 1}, "O": {"3": 3, "4": 49, "5": 10, "6": 1}}, "structure_before_relaxing_made_from_the_r2scan_host": {"lattice_angstrom": [[12.016, 0.162, -0.108], [0.164, 12.496, -0.089], [-0.107, -0.09, 12.37]], "positions_angstrom": {"La1": [8.09, 1.04, 2.44], "La2": [10.42, 8.41, 5.29], "La3": [-0.1, 2.39, 2.33], "La4": [3.98, 11.62, 10.92], "La5": [6.99, 3.82, 8.95], "La6": [6.84, 1.63, 11.67], "La7": [10.46, 0.33, 5.22], "La8": [6.87, 6.96, 11.58], "La9": [6.95, 2.65, 5.37], "La10": [9.88, 7.03, 9.17], "La11": [1.73, 8.96, 7.64], "La12": [0.61, 5.46, 6.5], "La13": [4.09, 5.59, 7.23], "La14": [5.44, 10.59, 2.0], "La15": [4.31, 4.54, 11.42], "La16": [10.5, 10.83, 1.85], "La17": [5.06, 8.24, 4.88], "La18": [2.74, 5.06, 3.24], "La19": [1.53, 2.1, 5.25], "La20": [10.28, 0.56, 11.14], "La21": [1.36, 2.12, 11.33], "La22": [0.82, 9.83, 11.17], "La23": [10.09, 4.97, 3.71], "La24": [1.81, 8.53, 3.94], "La25": [10.39, 3.1, 8.25], "La26": [7.29, 0.26, 8.06], "La27": [10.23, 10.38, 8.37], "La28": [7.69, 10.49, 11.68], "La29": [0.91, -0.04, 8.38], "La30": [6.61, 9.13, 8.41], "La31": [4.17, 1.62, 1.96], "La32": [3.94, 2.12, 8.11], "La33": [3.46, 7.8, 0.71], "La34": [1.84, 11.6, 1.88], "La35": [6.62, 4.45, 1.97], "La36": [7.77, 6.21, 6.21], "La37": [7.89, 10.69, 4.97], "La38": [4.38, 11.75, 5.57], "La39": [9.56, 4.2, 12.11], "La40": [11.58, 7.22, 1.03], "La41": [1.01, 6.06, 10.17], "O42": [9.82, 9.05, 0.65], "O43": [1.26, 7.61, 11.94], "O44": [11.86, 8.51, 9.18], "O45": [8.92, 2.59, 10.29], "O46": [5.72, 7.41, 7.06], "O47": [6.34, 10.86, 6.94], "O48": [0.58, 9.56, 2.28], "O49": [10.22, 6.06, 5.81], "O50": [6.15, 2.35, 3.12], "O51": [3.91, 8.79, 2.81], "O52": [0.32, 0.38, 3.64], "O53": [2.62, 3.73, 6.58], "O54": [11.26, 2.4, 12.38], "O55": [11.62, 11.53, 9.78], "O56": [3.37, 6.47, 4.98], "O57": [8.02, 0.51, 4.67], "O58": [4.53, 4.22, 9.1], "O59": [2.13, 6.62, 8.14], "O60": [2.72, 0.95, 9.76], "O61": [5.93, 1.59, 9.54], "O62": [8.09, 8.43, 10.17], "O63": [5.25, 2.86, 0.33], "O64": [6.81, 4.64, 11.18], "O65": [5.87, 10.48, 10.16], "O66": [5.72, 10.38, 4.26], "O67": [11.59, 5.16, 8.44], "O68": [8.32, 2.35, 7.31], "O69": [7.88, 10.73, 2.4], "O70": [11.08, 4.86, 1.6], "O71": [0.34, 4.13, 4.52], "O72": [11.8, 1.82, 9.55], "O73": [8.12, 6.11, 1.14], "O74": [1.67, 6.81, 2.33], "O75": [3.26, 9.58, 5.79], "O76": [7.74, 4.77, 4.2], "O77": [6.17, 4.46, 6.73], "O78": [0.59, 7.74, 5.82], "O79": [8.89, 12.37, 12.69], "O80": [10.71, 6.13, 11.22], "O81": [5.46, 1.21, 6.56], "O82": [3.86, 12.18, 3.16], "O83": [8.54, 5.4, 8.36], "O84": [1.99, 4.29, 11.29], "O85": [2.57, 0.61, 6.73], "O86": [9.27, 11.73, 6.82], "O87": [14.35, 10.63, 9.37], "O88": [2.57, 0.74, 0.43], "O89": [5.75, -0.14, 0.42], "O90": [3.02, 10.16, 12.54], "O91": [4.43, 5.47, 1.65], "O92": [7.6, 8.12, 4.58], "O93": [12.02, 11.83, 0.25], "O94": [8.65, 11.66, 9.81], "O95": [4.6, 6.82, 11.29], "O96": [10.21, 10.54, 4.2], "O97": [9.96, 2.22, 3.42], "O98": [6.44, 8.77, 0.72], "O99": [10.35, 7.37, 3.17], "O100": [0.09, 10.6, 7.09], "O101": [2.34, 2.74, 2.95], "O102": [8.15, 2.97, 0.99], "O103": [11.69, 1.76, 6.62], "O104": [8.92, 8.48, 7.31], "Pt105": [8.24, 8.17, 2.29]}}, "gap_in_hse06_ev": 4.67, "gap_in_r2scan_ev": 3.67, "levels": [{"charges": "+1/0", "above_valence_edge_in_hse06_ev": 2.19, "below_conduction_edge_in_hse06_ev": 2.48, "above_valence_edge_in_r2scan_ev": 1.53}, {"charges": "0/−1", "above_valence_edge_in_hse06_ev": 1.55, "below_conduction_edge_in_hse06_ev": 3.12, "above_valence_edge_in_r2scan_ev": 1.0}, {"charges": "−1/−2", "above_valence_edge_in_hse06_ev": 2.72, "below_conduction_edge_in_hse06_ev": 1.94, "above_valence_edge_in_r2scan_ev": 1.95}, {"charges": "−2/−3", "above_valence_edge_in_hse06_ev": 2.28, "below_conduction_edge_in_hse06_ev": 2.39, "above_valence_edge_in_r2scan_ev": 1.53}, {"charges": "+1/−1", "above_valence_edge_in_hse06_ev": 1.87, "below_conduction_edge_in_hse06_ev": 2.8, "above_valence_edge_in_r2scan_ev": 1.27}, {"charges": "−1/−3", "above_valence_edge_in_hse06_ev": 2.5, "below_conduction_edge_in_hse06_ev": 2.16, "above_valence_edge_in_r2scan_ev": 1.74}], "vertical_levels": [{"from_charge": "+1", "to_charge": "0", "above_valence_edge_in_hse06_ev": 4.66, "below_conduction_edge_in_hse06_ev": 0.0}, {"from_charge": "0", "to_charge": "+1", "above_valence_edge_in_hse06_ev": 0.05, "below_conduction_edge_in_hse06_ev": 4.62}, {"from_charge": "0", "to_charge": "−1", "above_valence_edge_in_hse06_ev": 2.51, "below_conduction_edge_in_hse06_ev": 2.15}, {"from_charge": "−1", "to_charge": "0", "above_valence_edge_in_hse06_ev": 0.59, "below_conduction_edge_in_hse06_ev": 4.08}, {"from_charge": "−2", "to_charge": "−1", "above_valence_edge_in_hse06_ev": 0.89, "below_conduction_edge_in_hse06_ev": 3.78}, {"from_charge": "−2", "to_charge": "−3", "above_valence_edge_in_hse06_ev": 3.75, "below_conduction_edge_in_hse06_ev": 0.92}, {"from_charge": "−3", "to_charge": "−2", "above_valence_edge_in_hse06_ev": 1.06, "below_conduction_edge_in_hse06_ev": 3.61}], "u_by_charge_in_hse06_ev": {"0": -0.64, "−1": 1.17, "−2": -0.44}, "states_in_hse06": [{"charge": "+1", "unpaired_electrons": 0, "carriers": "on or beside the defect", "lowest_of_the_charges_tried_at_fermi_levels": "below 1.87 eV", "formation_energy_in_r2scan_ev": 6.42, "correction_included_in_hse06_ev": 0.01, "bonds_of_the_added_Pt": "O at 2.02, O at 2.05, O at 2.05, O at 2.06, O at 2.08, O at 2.12 Å", "unpaired_electrons_tried_in_either_method": [0, 2, 4], "starts": {"HSE06": 1, "r²SCAN": 19}, "largest_force_ev_per_angstrom": 0.017, "relaxed_positions_of_atoms_that_moved_over_0.15_angstrom": {"La1": [8.29, 1.27, 2.44], "La2": [10.33, 8.39, 5.13], "La3": [0.2, 2.37, 2.31], "La4": [4.03, 11.47, 10.79], "La8": [7.09, 7.08, 11.85], "La15": [4.42, 4.67, 11.43], "La16": [10.38, 10.42, 1.92], "La17": [5.14, 8.19, 4.68], "La23": [10.06, 4.75, 3.63], "La35": [6.61, 4.55, 2.1], "La36": [7.77, 6.1, 6.1], "O42": [9.05, 8.84, 0.45], "O46": [5.79, 7.37, 6.85], "O48": [0.56, 9.59, 2.47], "O49": [10.2, 6.08, 5.53], "O62": [8.06, 8.31, 10.03], "O64": [6.97, 4.82, 11.24], "O69": [7.97, 10.36, 2.45], "O73": [8.18, 6.33, 1.59], "O76": [7.77, 4.56, 4.25], "O79": [8.7, 12.46, 12.68], "O83": [8.61, 5.34, 8.2], "O88": [2.02, 1.18, 0.91], "O89": [5.66, -0.27, 0.26], "O92": [7.54, 7.96, 4.18], "O93": [11.83, 11.52, 0.27], "O95": [4.76, 6.93, 11.49], "O97": [10.11, 2.32, 3.39], "O98": [6.38, 8.58, 1.21], "O99": [10.1, 8.03, 2.81], "O101": [2.56, 2.8, 3.25], "O102": [8.13, 3.13, 1.05], "O104": [8.91, 8.5, 7.13], "Pt105": [8.17, 8.31, 2.18]}}, {"charge": "0", "unpaired_electrons": 1, "carriers": "on or beside the defect", "formation_energy_in_r2scan_ev": 7.95, "bonds_of_the_added_Pt": "O at 1.93, O at 1.96, O at 1.98, O at 2.00 Å", "atoms_with_most_spin": [{"atom": "Pt105", "spin": 0.56}, {"atom": "O98", "spin": 0.14, "from_the_added_atom_angstrom": 1.9, "bonds": "Pt at 1.93, La at 2.45, La at 2.53, La at 3.11 Å"}, {"atom": "O92", "spin": 0.12, "from_the_added_atom_angstrom": 2.0, "bonds": "Pt at 1.96, La at 2.53, La at 2.64, La at 2.69, La at 2.73 Å"}, {"atom": "O99", "spin": 0.1, "from_the_added_atom_angstrom": 2.0, "bonds": "Pt at 1.98, La at 2.42, La at 2.48, La at 2.76 Å"}], "other_minima": [{"uncorrected_energy_over_this_in_hse06_ev": 0.08, "unpaired_electrons": 1}, {"uncorrected_energy_over_this_in_hse06_ev": 0.19, "unpaired_electrons": 1}], "unpaired_electrons_tried_in_either_method": [1, 3], "starts": {"HSE06": 3, "r²SCAN": 16}, "largest_force_ev_per_angstrom": 0.028, "relaxed_positions_of_atoms_that_moved_over_0.15_angstrom": {"La1": [8.25, 1.16, 2.41], "La3": [0.14, 2.34, 2.24], "La4": [4.0, 11.48, 10.71], "La6": [6.69, 1.54, 11.67], "La7": [10.63, 0.06, 5.32], "La8": [7.23, 7.09, 12.08], "La10": [9.76, 6.98, 9.25], "La14": [5.38, 10.82, 2.03], "La15": [4.45, 4.69, 11.54], "La16": [10.2, 10.44, 1.77], "La17": [5.22, 8.08, 4.53], "La18": [2.6, 5.04, 3.33], "La21": [1.47, 2.28, 11.3], "La23": [10.19, 4.81, 3.7], "La28": [7.65, 10.58, 11.45], "La30": [6.64, 9.0, 8.23], "La31": [4.06, 1.92, 1.98], "La33": [3.2, 8.0, 0.71], "La34": [1.66, 11.6, 1.92], "La35": [6.65, 4.5, 2.28], "La36": [7.83, 6.03, 6.22], "La37": [7.85, 10.85, 4.78], "La39": [9.54, 4.08, 12.21], "La40": [11.56, 7.06, 1.03], "O42": [9.16, 9.14, 0.29], "O43": [1.09, 7.65, 11.89], "O46": [5.8, 7.33, 6.79], "O51": [3.81, 8.96, 2.69], "O57": [8.3, 0.65, 4.7], "O58": [4.62, 4.32, 9.21], "O62": [7.87, 8.19, 10.12], "O63": [4.8, 2.58, -0.17], "O64": [6.99, 4.98, 11.26], "O65": [5.8, 10.36, 9.92], "O69": [7.71, 11.25, 2.43], "O70": [11.41, 4.86, 1.65], "O73": [8.59, 5.96, 1.42], "O76": [7.86, 4.5, 4.37], "O79": [8.69, 12.51, 12.49], "O82": [3.92, 12.23, 3.0], "O83": [8.66, 5.25, 8.25], "O84": [2.13, 4.49, 11.26], "O86": [9.21, 11.57, 6.74], "O88": [1.99, 1.17, 0.88], "O89": [5.67, -0.42, 0.07], "O90": [2.83, 10.26, 12.42], "O91": [4.33, 4.51, 1.91], "O92": [7.91, 8.21, 4.58], "O93": [11.79, 11.63, 0.29], "O95": [4.92, 7.0, 12.05], "O97": [10.08, 2.48, 3.09], "O98": [6.36, 6.98, 2.66], "O99": [10.22, 7.5, 3.06], "O100": [0.03, 10.73, 6.99], "O101": [2.38, 2.74, 3.29], "O102": [7.88, 3.01, 0.91], "Pt105": [8.26, 7.24, 2.92]}}, {"charge": "−1", "unpaired_electrons": 0, "carriers": "on or beside the defect", "lowest_of_the_charges_tried_at_fermi_levels": "above 1.87 eV and below 2.50 eV", "formation_energy_in_r2scan_ev": 8.95, "correction_included_in_hse06_ev": 0.08, "bonds_of_the_added_Pt": "O at 2.01, O at 2.04, O at 2.05, O at 2.06 Å", "other_minima": [{"uncorrected_energy_over_this_in_hse06_ev": 0.06, "unpaired_electrons": 0}], "unpaired_electrons_tried_in_either_method": [0, 2], "starts": {"HSE06": 2, "r²SCAN": 20}, "largest_force_ev_per_angstrom": 0.029, "relaxed_positions_of_atoms_that_moved_over_0.15_angstrom": {"La1": [8.24, 1.15, 2.4], "La2": [10.29, 8.36, 5.21], "La3": [0.15, 2.34, 2.22], "La4": [4.01, 11.48, 10.69], "La6": [6.69, 1.51, 11.66], "La7": [10.64, 0.02, 5.33], "La8": [7.23, 7.06, 12.19], "La9": [6.97, 2.51, 5.44], "La10": [9.72, 6.97, 9.28], "La14": [5.38, 10.82, 2.03], "La15": [4.46, 4.68, 11.54], "La16": [10.22, 10.46, 1.76], "La17": [5.31, 8.01, 4.42], "La18": [2.59, 5.03, 3.31], "La21": [1.48, 2.28, 11.29], "La23": [10.2, 4.85, 3.66], "La28": [7.66, 10.54, 11.44], "La30": [6.64, 8.97, 8.22], "La31": [4.08, 1.94, 1.98], "La33": [3.21, 8.0, 0.7], "La34": [1.68, 11.61, 1.92], "La35": [6.69, 4.52, 2.3], "La36": [7.84, 6.02, 6.21], "La37": [7.85, 10.8, 4.77], "La39": [9.54, 4.06, 12.23], "La40": [11.56, 7.03, 1.02], "O42": [9.26, 9.15, 0.26], "O43": [1.11, 7.66, 11.87], "O46": [5.79, 7.31, 6.78], "O51": [3.83, 8.96, 2.68], "O57": [8.34, 0.64, 4.68], "O58": [4.62, 4.32, 9.2], "O62": [7.83, 8.18, 10.17], "O63": [4.78, 2.55, -0.2], "O64": [6.98, 4.99, 11.27], "O65": [5.8, 10.38, 9.9], "O68": [8.28, 2.27, 7.44], "O69": [7.7, 11.23, 2.42], "O70": [11.51, 4.83, 1.64], "O73": [8.68, 5.87, 1.4], "O75": [3.04, 9.65, 5.76], "O76": [7.87, 4.47, 4.38], "O79": [8.71, 12.46, 12.5], "O82": [3.92, 12.23, 3.0], "O83": [8.65, 5.24, 8.26], "O84": [2.13, 4.48, 11.25], "O86": [9.19, 11.54, 6.74], "O88": [2.01, 1.17, 0.87], "O89": [5.68, -0.45, 0.06], "O90": [2.85, 10.27, 12.41], "O91": [4.35, 4.48, 1.9], "O92": [7.87, 8.22, 4.63], "O93": [11.81, 11.65, 0.28], "O95": [4.9, 6.99, 12.02], "O97": [10.06, 2.52, 2.98], "O98": [6.37, 6.98, 2.54], "O100": [0.01, 10.75, 6.99], "O101": [2.39, 2.72, 3.29], "O102": [7.84, 2.98, 0.88], "O104": [8.92, 8.35, 7.43], "Pt105": [8.33, 7.21, 2.91]}}, {"charge": "−2", "unpaired_electrons": 1, "carriers": "on or beside the defect", "formation_energy_in_r2scan_ev": 10.91, "correction_included_in_hse06_ev": 0.22, "bonds_of_the_added_Pt": "O at 2.05, O at 2.06, O at 2.18, La at 3.27 Å", "atoms_with_most_spin": [{"atom": "Pt105", "spin": 0.62}, {"atom": "O99", "spin": 0.19, "from_the_added_atom_angstrom": 2.2, "bonds": "Pt at 2.18, La at 2.36, La at 2.47, La at 2.70, La at 3.10 Å"}], "other_minima": [{"uncorrected_energy_over_this_in_hse06_ev": 0.17, "unpaired_electrons": 1}], "unpaired_electrons_tried_in_either_method": [1, 3], "starts": {"HSE06": 2, "r²SCAN": 19}, "largest_force_ev_per_angstrom": 0.036, "relaxed_positions_of_atoms_that_moved_over_0.15_angstrom": {"La1": [8.23, 1.09, 2.39], "La2": [10.33, 8.39, 5.14], "La3": [0.14, 2.4, 2.28], "La4": [3.84, 11.42, 10.8], "La6": [6.62, 1.7, 11.71], "La8": [6.85, 7.11, 12.01], "La10": [9.76, 7.07, 9.36], "La15": [4.35, 4.69, 11.43], "La16": [10.29, 10.24, 1.86], "La17": [5.23, 8.23, 4.75], "La18": [2.94, 5.18, 3.15], "La22": [0.44, 9.71, 11.33], "La23": [10.08, 4.75, 3.67], "La28": [7.44, 10.63, 11.48], "La33": [3.45, 7.99, 0.64], "La34": [1.63, 11.62, 1.97], "La37": [7.91, 10.84, 4.85], "La40": [11.64, 7.04, 0.94], "O42": [10.68, 8.99, -0.01], "O48": [0.57, 9.67, 2.6], "O49": [10.22, 6.06, 5.61], "O52": [0.48, 0.55, 3.82], "O56": [3.53, 6.46, 4.93], "O57": [8.14, 0.65, 4.67], "O62": [7.88, 8.33, 10.3], "O63": [5.09, 3.0, 0.43], "O64": [6.83, 4.82, 11.22], "O65": [5.81, 10.67, 9.87], "O69": [7.88, 11.17, 2.35], "O73": [8.33, 6.0, 1.27], "O76": [7.8, 4.5, 4.31], "O79": [8.42, 12.63, 12.34], "O80": [10.78, 5.94, 11.17], "O88": [1.97, 1.2, 0.91], "O89": [5.37, -0.06, 0.29], "O90": [2.65, 10.26, 12.5], "O91": [4.61, 5.66, 1.63], "O92": [7.8, 8.21, 4.68], "O93": [11.63, 11.76, 0.52], "O94": [8.64, 11.52, 9.64], "O97": [10.11, 2.26, 3.28], "O98": [6.04, 9.24, 0.33], "O99": [10.27, 7.74, 2.88], "O101": [2.56, 2.9, 3.21], "Pt105": [8.14, 7.26, 2.89]}}, {"charge": "−3", "unpaired_electrons": 0, "carriers": "on or beside the defect", "lowest_of_the_charges_tried_at_fermi_levels": "above 2.50 eV", "formation_energy_in_r2scan_ev": 12.44, "correction_included_in_hse06_ev": 0.52, "bonds_of_the_added_Pt": "O at 2.02, O at 2.07, La at 3.29 Å", "other_minima": [{"uncorrected_energy_over_this_in_hse06_ev": 0.1, "unpaired_electrons": 0}], "unpaired_electrons_tried_in_either_method": [0, 2], "starts": {"HSE06": 2, "r²SCAN": 17}, "largest_force_ev_per_angstrom": 0.016, "relaxed_positions_of_atoms_that_moved_over_0.15_angstrom": {"La1": [8.37, 1.07, 2.41], "La2": [10.26, 8.28, 5.12], "La3": [0.01, 2.09, 2.18], "La4": [3.92, 11.53, 10.78], "La7": [10.65, 0.0, 5.41], "La8": [7.07, 7.12, 12.26], "La9": [7.02, 2.46, 5.41], "La10": [9.69, 7.0, 9.35], "La12": [0.51, 5.61, 6.56], "La14": [5.55, 10.82, 1.98], "La15": [4.47, 4.63, 11.39], "La16": [10.44, 10.53, 1.8], "La18": [2.46, 4.99, 3.42], "La19": [1.41, 2.1, 5.4], "La21": [1.39, 2.27, 11.32], "La22": [0.6, 9.67, 11.27], "La23": [10.22, 4.87, 3.62], "La24": [1.62, 8.4, 3.91], "La26": [7.21, 0.11, 8.08], "La28": [7.43, 10.6, 11.44], "La30": [6.69, 9.02, 8.24], "La31": [4.09, 1.94, 2.16], "La33": [3.48, 8.13, 0.77], "La34": [1.85, 11.68, 2.01], "La35": [6.67, 4.38, 2.26], "La36": [7.78, 6.02, 6.14], "La37": [7.89, 10.75, 4.8], "La40": [11.77, 7.1, 1.0], "O42": [10.73, 9.14, 0.06], "O43": [1.45, 7.58, 11.81], "O47": [6.32, 10.75, 6.81], "O48": [0.71, 9.7, 2.25], "O50": [6.37, 2.06, 3.08], "O51": [3.78, 9.0, 2.83], "O52": [0.46, 0.33, 3.99], "O54": [11.26, 2.48, 12.25], "O55": [11.6, 11.52, 9.95], "O56": [3.17, 6.56, 5.02], "O57": [8.34, 0.55, 4.71], "O62": [7.87, 8.34, 10.33], "O63": [5.14, 2.97, 0.29], "O64": [6.96, 5.06, 11.07], "O65": [5.84, 10.68, 9.76], "O68": [8.27, 2.23, 7.44], "O69": [7.87, 11.15, 2.36], "O70": [11.4, 4.77, 1.62], "O71": [0.39, 4.24, 4.74], "O73": [8.5, 5.96, 1.44], "O74": [1.95, 6.84, 2.15], "O76": [7.9, 4.4, 4.35], "O78": [0.43, 7.9, 5.99], "O79": [8.54, 12.54, 12.39], "O83": [8.65, 5.29, 8.23], "O84": [2.15, 4.39, 11.21], "O86": [9.17, 11.49, 6.79], "O88": [2.21, 1.13, 0.75], "O89": [5.58, -0.19, 0.09], "O90": [2.73, 10.36, 12.44], "O91": [4.47, 4.24, 2.86], "O92": [7.64, 8.18, 4.74], "O93": [11.61, 12.33, 0.92], "O94": [8.67, 11.58, 9.67], "O95": [4.95, 6.38, 12.73], "O97": [10.14, 2.44, 3.24], "O98": [5.95, 9.24, 0.29], "O99": [11.3, 7.44, 3.27], "O100": [0.04, 10.81, 7.11], "O101": [2.14, 2.67, 3.19], "O103": [11.62, 1.7, 6.74], "O104": [8.9, 8.39, 7.53], "Pt105": [7.97, 7.19, 3.01]}}]}